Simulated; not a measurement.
{"formula": "LaCr6S8", "space_group": "R-3", "property": "surface energy and work function", "of": {"face": "(1 0 -1 1)", "termination": "half a plane of La, with S at 0.93 Å beneath it as cut"}, "method": {"name": "r²SCAN on a slab", "program": "dft", "known_error": "In our r²SCAN tests on four faces of Fe and Ni, work functions were 0.25 to 1.0 eV too low, and Fe's mean surface energy matched measurement; other magnets' are untested."}, "notes": ["The slab was started in the crystal's magnetic order, and no other was tried at the face.", "The surface stress is rough: in our test on one face of a metal, it went from 0.8 to 1.9 N/m with the mesh and the thickness.", "The moments are sizes, for each element's outermost atoms, however deep those lie. Each is within a sphere whose radius is about 0.4 of its atom's shortest bond, so a change in that bond at the face changes the value by that alone.", "The cut leaves half of one plane on each side, and a face that ends in a whole plane can have very different values.", "The cut breaks 9.4 La–S (2.87 to 3.13 Å), 4.7 Cr–S (2.44 Å) and 2.4 Cr–Cr (2.92 Å) bonds per nm², for the two new faces together.", "The slab is bare and stoichiometric. A learned potential (PET-OMat) chose its cut and starting positions, from which r²SCAN relaxed it. A reconstruction may have been missed, and no other thickness was tried.", "The remaining notes are on the crystal's structure and ground state.", "r²SCAN can give a metal moments that are too large, or that the real one lacks, and can choose the wrong order.", "r²SCAN's large moments on Cr made several metals' volumes over 5% too large in our tests.", "r²SCAN puts the magnetic metals Cr, Fe and Co too low in energy beside many of their compounds, so this crystal's energy above the hull may be too high."], "caution": "The crystal's structure or ground state is in some doubt; see the notes after the results.", "values": {"surface_energy_J_per_m2": 0.65, "work_function_eV": 3.53, "tensile_surface_stress_averaged_over_directions_N_per_m": -1.1, "outer_atoms_move_out_from_slab_middle_A": {"La": -0.84}, "moment_within_spheres_of_topmost_atoms_μB": {"Cr": 3.06}, "their_moment_within_spheres_in_the_crystal_μB": {"Cr": 2.87}}, "structure": {"cell": {"a": 9.191, "c": 11.4}, "sites": [["La", "3a", 0, 0, 0], ["Cr", "18f", 0.0218, 0.194, 0.3937], ["S", "6c", 0, 0, 0.2516], ["S", "18f", 0.0151, 0.3902, 0.2504]], "relaxed_in": "r²SCAN", "starting_structure": "a guess, made by putting other elements into another crystal's structure, and relaxing or resizing it with learned potentials", "slab": {"atoms": 60, "thickness_A": 13.1, "surface_cell": {"a": 9.19, "b": 9.22, "gamma": 89.1}}}, "ground_state": {"method": "r²SCAN", "program": "dft", "energy_above_hull_meV_per_atom": 37, "magnetic_order": "antiferromagnetic"}, "notes_on_the_results": {"notes": ["The remaining notes are on the crystal's structure and ground state.", "A non-collinear magnetic order, of which none was calculated, is likely to be lower.", "In its magnetic order, a distortion strains the crystal by up to 1.2% and shifts atoms by up to 0.08 Å, which is averaged out in the structure that is given.", "The ground state's bands, in r²SCAN, touch or overlap only slightly, and that functional can close a real gap."]}, "run_times": {"this_property": ["The learned potential PET-OMat, first guess at the structure, which DFT may not use (30 atoms): 8 s on 4 vCPUs (AMD EPYC).", "The learned potential PET-OMat, screening and relaxations of candidate slabs, 4 runs: from 84 s (at most 96 atoms, 1 face) to 6.6 min (at most 146 atoms, 7 faces) on 16 vCPUs (AMD EPYC), summing to 14 min.", "r²SCAN relaxation in a fixed cell, 3 runs (spin-polarised, cell with vacuum, 6 steps): from 2.0 min (90 atoms, 12 k-points) to 4.8 min (60 atoms, 16 k-points) on 16 vCPUs, summing to 11 min.", "r²SCAN single point, 6 runs (spin-polarised): from 2.1 min to 10 min (both of those: 90 atoms, 30 k-points, cell with vacuum) on 16 vCPUs, summing to 33 min.", "Together these used 15 vCPU-hours.", "These runs were for 3 cuts of its faces together."]}}